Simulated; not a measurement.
{"formula": "Sn3SeS3", "space_group": "P2_1/m", "property": "dielectric response", "method": {"name": "r²SCAN perturbation theory for the field, and r²SCAN+rVV10 finite displacements for the vibrations, at 0 K", "program": "dft", "known_error": "In our tests against measurements, in r²SCAN, electronic permittivities were typically 5% off (81 crystals)."}, "notes": ["HSE06, or a U, can also open a gap in a crystal that is really a metal, and an insulator's response then doesn't apply to it.", "The remaining notes are on the crystal's structure and ground state.", "The ground state's two gaps alone don't show whether spin–orbit coupling has inverted the bands."], "caution": "The crystal's structure or ground state is in some doubt; see the notes after the results.", "values": {"static_permittivity": null, "electronic_permittivity": null, "ionic_permittivity": null, "refractive_index": null, "principal_refractive_indices": null, "birefringence": null, "reflectance_below_the_gap": null, "electronic_polarisability_Å3_per_formula_unit": null, "static_permittivity_tensor": null, "electronic_permittivity_tensor": null, "born_charges_e": null, "infrared_active_frequencies_cm-1": null, "permittivity_that_each_adds": null, "other_optical_frequencies_cm-1": null, "highest_polar_longitudinal_frequency_cm-1": null}, "structure": {"cell": {"a": 9.142, "b": 3.786, "c": 10.773, "beta": 101.72}, "sites": [["Sn", "2e", 0.0626, 0.25, 0.139], ["Sn", "2e", 0.6537, 0.25, 0.6153], ["Sn", "2e", 0.6344, 0.25, 0.1332], ["Se", "2e", 0.7164, 0.25, 0.8657], ["S", "2e", 0.1806, 0.25, 0.7977], ["S", "2e", 0.1585, 0.25, 0.3907], ["S", "2e", 0.5499, 0.25, 0.3775]], "relaxed_in": "r²SCAN+rVV10", "starting_structure": "a calculated one from the Alexandria database"}, "ground_state": {"method": "r²SCAN+rVV10", "program": "dft", "energy_above_hull_meV_per_atom": 84, "magnetic_order": "none"}, "notes_on_the_results": {"notes": ["No permittivity is given. In r²SCAN+rVV10 the crystal has no gap, so it screens a steady field completely.", "The crystal has no gap in r²SCAN+rVV10, and a separate run found one of 0.18 eV in HSE06. Band gap in HSE06, with spin–orbit coupling: 0.18 eV, against 0.18 eV without it.", "The remaining notes are on the crystal's structure and ground state.", "The crystal's relaxation moved far from the starting structure.", "The ground state's bands, in r²SCAN+rVV10, touch or overlap only slightly, and that functional can close a real gap."]}}